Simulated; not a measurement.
{"formula": "Cs2HfS3", "space_group": "Cmcm", "property": "phonon spectrum", "method": {"name": "harmonic phonons by finite displacements in r²SCAN+rVV10", "program": "The DFT code for the forces and phonopy 4.13 for the interpolation, with our own scripts for the force constants and sums", "known_error": "In our tests of r²SCAN on insulators without moments, the highest optical frequency at Γ, without any longitudinal shift, was typically 1.3% from the measured one (91 crystals) and the entropy at 298 K 1.2% (62), with nine in ten within about 6 and 4%, but one soft polar mode was 30% too low."}, "notes": ["The force constants are from frozen waves at 6 distinct wavevectors, on a superlattice that is at least 13 Å across.", "The LO–TO splitting is from Born charges and ε∞ found by perturbation theory with r²SCAN.", "The optical frequencies at Γ are without the shift of the longitudinal modes.", "The sums over the modes are given whether or not the crystal survives to each temperature, and leave out anharmonicity and thermal expansion.", "An instability between the calculated wavevectors could be missed, as could a weak one to a uniform strain.", "The Debye temperature is that of a Debye spectrum with the same mean frequency, and can lie far from the usual one, which rests on the sound waves.", "The dispersion's lines are in the reciprocal axes of the conventional cell, and run from Γ up to the wave that doubles the primitive cell. A point with * is interpolated, which is least sure for the lowest branches, and can make a real mode imaginary. At ζ = 0 the longitudinal modes have their shift for that direction.", "Wavevectors q are in the reciprocal axes of the conventional cell.", "The values leave out spin–orbit coupling.", "The remaining notes are on the crystal's structure and ground state.", "The gap in r²SCAN+rVV10 is typically 20 to 30% too narrow, by our tests."], "values": {"has_imaginary_modes": false, "highest_frequency_cm-1": 410, "optical_frequencies_at_gamma_cm-1": [38, 46, 48, 51, 56, 59, 61, 63, 63, 64, 76, 80, 84, 90, 98, 104, 108, 108, 122, 153, 153, 158, 190, 223, 258, 262, 309, 315, 315, 337, 360, 381, 397], "highest_longitudinal_frequency_at_gamma_cm-1": 410, "frequencies_at_zone_boundary_cm-1": {"q = (1/2, 1/2, 0)": [21, 29, 32, 41, 46, 47, 48, 52, 54, 56, 65, 66, 71, 75, 80, 87, 90, 92, 103, 109, 111, 118, 151, 154, 163, 191, 223, 258, 262, 314, 316, 317, 338, 366, 397, 399], "q = (1/2, 1/2, 1/2)": [29, 29, 38, 38, 45, 45, 53, 53, 61, 61, 65, 65, 73, 73, 78, 78, 100, 100, 111, 111, 130, 130, 143, 143, 173, 173, 280, 280, 296, 296, 324, 324, 335, 335, 391, 391], "q = (0, 0, 1/2)": [30, 30, 42, 42, 50, 50, 53, 53, 58, 58, 65, 65, 71, 71, 84, 84, 97, 97, 110, 110, 130, 130, 141, 141, 175, 175, 278, 278, 294, 294, 327, 327, 340, 340, 387, 387], "q = (1, 0, 0)": [30, 31, 34, 38, 39, 42, 48, 50, 55, 56, 66, 72, 73, 74, 82, 84, 85, 98, 101, 110, 112, 124, 151, 153, 153, 192, 222, 258, 262, 314, 316, 327, 343, 359, 381, 402], "q = (1, 0, 1/2)": [39, 39, 41, 41, 42, 42, 48, 48, 58, 58, 64, 64, 71, 71, 77, 77, 101, 101, 116, 116, 131, 131, 140, 140, 177, 177, 281, 281, 297, 297, 321, 321, 334, 334, 389, 389]}, "dispersion_cm-1": {"(ζ, 0, 0)": {"ζ = 0": [0, 0, 0, 38, 46, 48, 51, 56, 61, 61, 63, 63, 64, 76, 84, 90, 98, 98, 104, 108, 108, 125, 153, 153, 158, 190, 223, 258, 262, 315, 315, 337, 338, 360, 381, 397], "ζ = 1/2*": [18, 20, 37, 40, 44, 47, 48, 51, 53, 56, 64, 65, 69, 73, 84, 85, 94, 98, 102, 109, 110, 125, 152, 154, 156, 191, 223, 258, 262, 315, 315, 330, 343, 359, 381, 399], "ζ = 1": [30, 31, 34, 38, 39, 42, 48, 50, 55, 56, 66, 72, 73, 74, 82, 84, 85, 98, 101, 110, 112, 124, 151, 153, 153, 192, 222, 258, 262, 314, 316, 327, 343, 359, 381, 402]}, "(0, ζ, 0)": {"ζ = 0": [0, 0, 0, 38, 46, 48, 51, 56, 59, 61, 63, 63, 66, 76, 80, 84, 98, 102, 104, 108, 108, 122, 153, 153, 158, 194, 223, 258, 262, 309, 315, 315, 337, 368, 397, 410], "ζ = 1/2*": [10, 30, 35, 39, 43, 47, 48, 48, 53, 60, 63, 66, 75, 75, 79, 90, 90, 92, 103, 110, 110, 118, 151, 154, 161, 193, 223, 258, 262, 314, 315, 318, 338, 365, 392, 406], "ζ = 1": [30, 31, 34, 38, 39, 42, 48, 50, 55, 56, 66, 72, 73, 74, 82, 84, 85, 98, 101, 110, 112, 124, 151, 153, 153, 192, 222, 258, 262, 314, 316, 327, 343, 359, 381, 402]}, "(0, 0, ζ)": {"ζ = 0": [0, 0, 0, 38, 46, 48, 56, 57, 59, 61, 63, 63, 64, 76, 80, 84, 90, 98, 104, 108, 108, 122, 153, 157, 158, 190, 258, 262, 309, 314, 315, 315, 337, 360, 381, 397], "ζ = 1/4*": [16, 22, 39, 40, 42, 50, 55, 57, 58, 62, 62, 65, 65, 76, 77, 89, 97, 97, 105, 109, 110, 126, 149, 153, 164, 185, 264, 270, 301, 308, 319, 322, 335, 355, 383, 394], "ζ = 1/2": [30, 30, 42, 42, 50, 50, 53, 53, 58, 58, 65, 65, 71, 71, 84, 84, 97, 97, 110, 110, 130, 130, 141, 141, 175, 175, 278, 278, 294, 294, 327, 327, 340, 340, 387, 387]}}, "density_of_states": {"bin_width_cm-1": 25, "percent_of_modes": [2, 17, 19, 11, 10, 5, 6, 3, 0, 0, 5, 3, 7, 4, 2, 5, 1]}, "mean_frequency_cm-1": 150, "mean_frequency_by_element_cm-1": {"Cs": 57, "Hf": 129, "S": 219}, "debye_temperature_of_the_mean_frequency_K": 288, "widest_gap_cm-1": 28, "branch_groups": [{"branches": 26, "range_cm-1": [0, 194], "kinetic_energy_percent": {"Cs": 46, "S": 35, "Hf": 19}}, {"branches": 8, "range_cm-1": [222, 368], "kinetic_energy_percent": {"S": 90}}, {"branches": 2, "range_cm-1": [381, 410], "kinetic_energy_percent": {"S": 88, "Hf": 11}}], "zero_point_energy_meV_per_atom": 27.9, "vibrational_free_energy_meV_per_atom": {"50 K": 26, "100 K": 19, "200 K": -8, "298 K": -46, "600 K": -206, "1000 K": -476}, "vibrational_entropy_J_per_K_mol_atoms": {"50 K": 8.8, "100 K": 18.8, "200 K": 32.5, "298 K": 41.6, "600 K": 58.4, "1000 K": 71.0}, "isochoric_heat_capacity_J_per_K_mol_atoms": {"50 K": 11.6, "100 K": 17.2, "200 K": 21.9, "298 K": 23.4, "600 K": 24.5, "1000 K": 24.8}, "isochoric_specific_heat_at_298_K_J_per_g_K": 0.26, "mean_on_site_force_constant_N_per_m": {"Cs": 29, "Hf": 274, "S": 114}, "rms_displacement_along_one_axis_at_298_K_Å": {"Cs": 0.163, "Hf": 0.106, "S": 0.154}, "rms_displacement_along_one_axis_at_0_K_Å": {"Cs": 0.051, "Hf": 0.035, "S": 0.061}, "rms_displacement_by_axis_at_298_K_Å": {"Cs": {"a": 0.161, "b": 0.151, "c": 0.176}, "Hf": {"a": 0.124, "b": 0.102, "c": 0.09}, "S": {"a": 0.172, "b": 0.152, "c": 0.135}}}, "structure": {"cell": {"a": 12.655, "b": 9.142, "c": 6.794}, "sites": [["Cs", "8g", 0.1553, 0.1596, 0.25], ["Hf", "4c", 0, 0.5805, 0.25], ["S", "4c", 0, 0.8368, 0.25], ["S", "8e", 0.3664, 0, 0]], "relaxed_in": "r²SCAN+rVV10", "starting_structure": "a calculated one, made by putting other elements into a structure from the Materials Project or the Crystallography Open Database and relaxing it with the learned potential PET-OMat"}, "ground_state": {"method": "r²SCAN+rVV10", "program": "dft", "energy_above_hull_meV_per_atom": 0, "magnetic_order": "none"}, "notes_on_the_results": {"notes": ["The zone's boundary is listed only where a wave doubles the cell. The softest mode there has 61% of its kinetic energy on Cs and 35% on S. S moves furthest."]}, "run_times": {"this_property": ["r²SCAN+rVV10 single point (12 atoms, 64 k-points): 37 s on 4 vCPUs (Intel Xeon).", "r²SCAN+rVV10 single point, 48 runs: from 6 s (12 atoms, 64 k-points) to 62 s (24 atoms, 32 k-points) on 16 vCPUs, summing to 23 min.", "r²SCAN DFPT permittivity and Born charges with their ground state (12 atoms, 36 k-points, 5×5×5 k-mesh for the density and further k-points of its own for the field's response): 3.1 min on 4 vCPUs (Intel Xeon 6975P-C).", "phonopy, phonon spectrum and thermal properties from given force constants (12 atoms): 2 s on 4 vCPUs (AMD EPYC).", "phonopy, phonon density of states from given force constants (12 atoms): 1 s on 4 vCPUs (AMD EPYC).", "phonopy, phonon dispersion from given force constants (12 atoms): 1 s on 4 vCPUs (AMD EPYC).", "Together these used 6.3 vCPU-hours."]}}